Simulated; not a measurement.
{"formula": "TaCrGe", "space_group": "P-62m", "property": "magnetic ground state among collinear orders", "method": {"name": "r²SCAN", "program": "dft", "known_error": "On metals of V to Ni other than oxides and halides in our tests, it told rightly whether a magnet has a net moment or is an antiferromagnet in 82 of 96, made strong magnets' net moments 14% too large on average, and gave moments to 13 of 22 that have no magnetic order. Its competing phases and elements may have used any of our builds. Put on one zero, their energies agreed within 0.13 meV per atom in nine of ten, but about one magnetic run in fifty ended in another state."}, "notes": ["The moments are spins alone, and a site's is that within a sphere whose radius is about 0.4 of its atom's shortest bond.", "A label such as Ge1 counts that element's sites, in the structure's order.", "The values with spin–orbit coupling rest on a further run, with no atom moved and the spins started along c. All the others leave it out.", "The polarisation is averaged over about 0.1 eV.", "Moments that are too large can reverse the polarisation's sign, as they do in iron.", "r²SCAN puts the magnetic metals Cr, Fe and Co too low in energy beside many of their compounds, so one that has been made can seem unstable, most of all where that element is among its competing phases.", "In our tests r²SCAN made most magnetic metals' net moments too large, a few by over half. A weak moment can be several times too large, and even a large one may not be real."], "caution": "Some of these results are doubtful; see the notes after them.", "structure": {"cell": {"a": 6.549, "c": 3.689}, "sites": [["Ta", "3f", 0.4158, 0, 0], ["Cr", "3g", 0.7524, 0, 0.5], ["Ge", "1a", 0, 0, 0], ["Ge", "2d", "1/3", "2/3", 0.5]], "relaxed_in": "r²SCAN", "starting_structure": "a calculated one from the Open Quantum Materials Database"}, "values": {"magnetic_order": "ferromagnetic", "kind_of_order_is_decided_in_this_method": true, "net_moment_μB_per_formula_unit": 2.3, "magnetisation_T": 0.59, "site_moments_μB": {"Ta": -0.28, "Cr": 2.49, "Ge1": -0.06}, "spin_polarisation_at_fermi_level_percent": 54, "with_spin_orbit": {"sizes_of_spin_moments_μB": {"Ta": 0.28, "Cr": 2.51}, "net_spin_moment_μB_per_formula_unit": 2.33}, "without_it_on_the_same_k_points": {"sizes_of_spin_moments_μB": {"Ta": 0.28, "Cr": 2.51}, "net_spin_moment_μB_per_formula_unit": 2.32}, "list_of_orders": [{"order": "parallel spins", "energy_meV_per_magnetic_atom": 0}, {"order": "spins opposed in 2/3 of the Cr–Cr pairs at 2.81 Å, none at 3.69 Å and 1/3 at 4.35 Å", "energy_meV_per_magnetic_atom": 36}, {"order": "spins opposed in none of the Cr–Cr pairs at 2.81 Å, half at 3.69 Å and none at 4.35 Å", "energy_meV_per_magnetic_atom": 60}, {"order": "spins opposed in 2/3 of the Cr–Cr pairs at 2.81 Å, none at 3.69 Å and 2/3 at 4.35 Å", "energy_meV_per_magnetic_atom": 93}]}, "ground_state": {"method": "r²SCAN", "program": "dft", "energy_above_hull_meV_per_atom": 12}, "notes_on_the_results": {"notes": ["By their coarse meshes of k-points, the list's energies can be several meV off.", "The opposed moments on Ta are too small to count in the order's name, and over 0.5 μB they would make it ferrimagnetic.", "This is the lowest state found from 16 collinear starts. The list's distances and energies, per Cr, are from rougher runs with fewer k-points, on the structure relaxed from parallel spins. With the two compared states relaxed and with the full k-points, the best other state lies 30 meV per Cr higher. The list leaves out further states, from +112 up."]}}